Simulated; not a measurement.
{"material": "amorphous Zr₄₈Al₃₁Hf₂₁ oxide", "nominal_atomic_percent": {"Al": 10.9, "Hf": 7.38, "O": 64.85, "Zr": 16.87}, "how_its_cells_were_made": "The learned potential PET-MAD-S 1.6 cooled 6 melts of about 100 atoms (starting temperature 3300 to 4400 K) at 74 to 98 K/ps, with its pressure corrected to DFT's, to 45% of their starting temperature, and then to 300 K in a few ps. VASP, in r²SCAN+rVV10 without spin, then relaxed each glass's atoms and volume at 0 K. Springs kept the hot anions from pairing. So fast a quench leaves more disorder than a real glass has, and the composition may really crystallise or unmix.", "cell": "Number 6 of 6. One cell's values scatter about the glass's.", "atoms_in_the_cell": {"Al": 12, "Hf": 7, "O": 66, "Zr": 17}, "structure": {"method": "A learned potential's quench, last relaxed in r²SCAN+rVV10 by our DFT code.", "cubic_cell_side_angstrom": 10.714, "positions_angstrom": {"Al": [[6.86, 6.73, 6.72], [1.67, 2.65, 2.31], [5.32, 7.86, 9.19], [5.49, 5.95, 4.45], [7.77, 7.66, 0.36], [9.16, 8.99, 5.97], [9.05, 0.39, 4.45], [4.75, 6.72, 1.41], [2.88, 4.51, 0.22], [1.53, 4.89, 8.72], [7.28, 5.93, 2.42], [10.34, 2.77, 5.73]], "Hf": [[10.2, 10.0, 9.97], [4.71, 0.28, 3.51], [4.14, 9.83, 6.51], [4.62, 3.31, 2.28], [7.61, 3.92, 7.36], [4.36, 4.98, 7.54], [10.02, 8.58, 2.35]], "O": [[0.27, 6.02, 8.24], [5.42, 6.7, 7.9], [6.25, 10.1, 2.47], [7.91, 8.29, 7.24], [3.35, 4.61, 9.25], [2.76, 2.87, 0.86], [4.95, 9.27, 8.25], [5.93, 5.16, 6.06], [8.97, 8.08, 4.38], [3.98, 5.13, 1.4], [10.37, 7.67, 6.34], [5.31, 9.56, 4.86], [9.29, 2.13, 4.45], [3.73, 5.95, 4.47], [7.98, 7.64, 2.17], [6.52, 6.2, 0.69], [3.57, 3.57, 6.22], [0.64, 0.75, 9.16], [0.63, 9.08, 0.77], [4.42, 7.58, 10.61], [6.37, 0.39, 10.23], [9.37, 1.09, 0.18], [0.15, 4.36, 5.24], [2.39, 5.67, 7.12], [1.33, 5.28, 10.58], [7.72, 2.77, 9.1], [8.8, 0.12, 8.56], [6.0, 4.61, 3.2], [7.47, 2.06, 2.22], [1.29, 6.43, 4.62], [3.06, 9.86, 3.65], [4.44, 1.31, 1.82], [5.62, 3.42, 7.85], [1.0, 3.21, 8.5], [2.85, 3.44, 3.43], [2.1, 10.25, 6.93], [5.6, 3.19, 0.37], [3.72, 0.88, 5.43], [10.37, 6.59, 2.58], [7.54, 5.42, 8.86], [6.41, 7.33, 5.18], [5.44, 2.21, 4.0], [9.19, 6.72, 10.52], [3.4, 10.41, 0.01], [6.95, 8.34, 9.66], [9.55, 3.95, 10.27], [5.69, 7.03, 2.93], [3.72, 1.55, 8.56], [9.39, 2.9, 7.19], [3.05, 8.16, 5.97], [0.38, 3.78, 2.15], [8.26, 4.62, 1.63], [8.25, 5.3, 3.97], [10.41, 8.57, 8.65], [1.14, 1.9, 5.9], [8.49, 5.79, 6.63], [3.16, 7.61, 1.99], [8.97, 10.35, 2.86], [1.23, 1.19, 3.12], [5.87, 0.54, 7.05], [10.3, 10.39, 5.48], [7.13, 2.85, 5.7], [0.82, 8.91, 3.67], [7.83, 10.14, 5.28], [8.72, 9.28, 0.53], [2.32, 8.03, 9.08]], "Zr": [[2.24, 4.62, 5.03], [6.99, 8.75, 3.86], [1.48, 7.69, 7.37], [9.24, 6.87, 8.43], [4.54, 1.33, 10.42], [10.32, 5.16, 1.06], [2.62, 7.8, 3.93], [7.36, 4.24, 10.52], [5.19, 2.23, 6.16], [9.77, 2.3, 9.2], [1.92, 1.45, 7.8], [1.49, 0.09, 4.69], [7.63, 3.29, 3.75], [9.93, 6.23, 4.78], [6.98, 10.17, 8.37], [7.75, 0.4, 1.2], [2.63, 8.67, 0.24]]}}, "density": {"method": "The volume that VASP's r²SCAN+rVV10 gave after the learned potential's quench.", "known_error": "It was 4% from the measured density (root mean square) in 45 oxide glasses and dense films.", "g_per_cm3": 5.64}, "thermal_conductivity": {"method": "Calculated by the harmonic theory of Allen and Feldman, in r²SCAN+rVV10 without spin, by our plane-wave PAW DFT code. That relaxed the cell's atoms again at its volume, to 0.003 eV/Å, and found its force constants by perturbation theory, at 500 eV and Γ. They were interpolated to 4×4×4 wavevectors, with the long-ranged forces of the Born charges. A mode's diffusivity sums its couplings to the others by the heat flux, and we gave that sum's delta function a Gaussian's standard deviation of 1.2 meV, which is four spacings of the lower half of the modes. The modes have Bose–Einstein statistics, and the structure is frozen at every temperature. Anharmonicity, the long free paths of sound waves, any electrons' heat and a film's interfaces are left out.", "known_error": "It usually reads low, and it failed its check on films. For about 55 bulk oxide glasses at room temperature, it gave a median 0.8 of the measured value, and 0.65 to 1.1 for eight in ten. About a quarter of those were measured as diffusivities, which we multiplied by our own heat capacities. For 19 oxide and nitride films the median was 0.8 too, but that range was 0.5 to 1.6, and it predicted the changes between one laboratory's films no better than assuming none. In–Zn and In–Ga–Zn oxides read 0.45 to 0.75, and no oxide of Hf or Zr could be checked. Other temperatures are nearly unchecked, and the cold values can be much lower still, as Si₃N₄'s was at 100 K.", "at_300_k_w_per_m_k": 0.965, "along_x_y_and_z_at_300_k_w_per_m_k": [0.942, 0.986, 0.967], "by_temperature_w_per_m_k": {"100 K": 0.421, "150 K": 0.621, "200 K": 0.774, "250 K": 0.885, "300 K": 0.965, "400 K": 1.07, "500 K": 1.12, "600 K": 1.16}}, "dielectric_response": {"method": "Perturbation theory in r²SCAN+rVV10 by our DFT code, on a shifted 2×2×2 mesh, with the ions' part from the harmonic modes at Γ. One soft mode can dominate that part in a cell.", "known_error": "These weren't themselves checked against measurements. In 356 oxide cells both constants were a median 2% above those of a method in VASP, whose static constant erred by about 25% against measured oxides. That one was 1.6 to 1.8 times too high for five of nine films with much La or Zr, and only 0.4 to 0.6 of the four highest measured constants, those of Nb₂O₅, SrTa₂O₆, LaLuO₃ and a bismuth borate.", "electronic_dielectric_constant": 4.07, "static_dielectric_constant": 17.3, "mean_born_charges_e": {"Al": 2.98, "Hf": 4.85, "O": -2.37, "Zr": 5.1}}, "run_times": ["r²SCAN+rVV10 relaxation, perturbation theory with a field and Allen–Feldman sums in our DFT code (102 atoms): 474 s on 16 vCPUs (AMD EPYC)."]}